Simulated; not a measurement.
{"formula": "OsGe2", "space_group": "C2/m", "property": "relaxed structure and ground state", "method": {"name": "vdW-DF3-opt2", "program": "VASP 6.6.1", "in_general": "The crystal is relaxed with density functional theory in VASP, a plane-wave PAW code, using vdW-DF3-opt2, a nonlocal van der Waals functional, with spin. DFT starts from a learned potential's guess (PET-MAD or PET-OMat) where that lies near the starting structure, and from the starting structure too where the guess goes far. A few collinear magnetic orders are tried wherever a moment survives, and the relaxation keeps the starting symmetry unless such an order lowers it. All this is at 0 K, for perfectly ordered crystals, without zero-point energy, spin–orbit coupling or a Hubbard U. VASP gives the energies, forces and stresses, and our own optimiser moves the atoms and the cell, with the stress corrected for the finite cutoff."}, "structure": {"cell": {"a": 9.052, "b": 3.118, "c": 7.717, "beta": 119.2}, "sites": [["Os", "4i", 0.154, 0, 0.2005], ["Ge", "4i", 0.1439, 0, 0.5324], ["Ge", "4i", 0.3992, 0, 0.1113]], "relaxed_in": "vdW-DF3-opt2", "starting_structure": "a calculated one from the Materials Project", "before_relaxation": {"space_group": "C2/m", "cell": {"a": 9.001, "b": 3.114, "c": 7.716, "beta": 119.21}, "sites": [["Os", "4i", 0.1547, 0, 0.2014], ["Ge", "4i", 0.1439, 0, 0.532], ["Ge", "4i", 0.3987, 0, 0.1086]]}}, "values": {"volume_Å3_per_atom": 15.84, "density_g_per_cm3": 11.72, "formation_energy_eV_per_atom": -0.064, "band_gap_eV": 0.0, "magnetic_order": "none"}, "notes_on_the_results": {"notes": ["Relaxed OsGe₂: space group C2/m, 6 atoms in the primitive cell, 15.84 Å³ per atom, 11.72 g/cm³", "Neighbours: Os has 8 Ge at 2.52 to 2.71 Å and 3 Os (1 at 2.99 and 2 at 3.12 Å). Ge1 has 3 Ge (1 at 2.40 and 2 at 2.70 Å) and 3 Os (2 at 2.52 and 1 at 2.61 Å). Ge2 has 5 Os (2 at 2.58, 1 at 2.62 and 2 at 2.71 Å) and 5 Ge (2 at 2.85, 1 at 3.06 and 2 at 3.12 Å).", "Formation energy: −0.064 eV per atom, from hcp Os (space group P6_3/mmc) and Ge (space group Fd-3m).", "Magnetism: no moments. No lower state came from starting with parallel spins.", "Band gap (vdW-DF3-opt2): none, as the valence and conduction bands overlap, by at least 0.17 eV. The density of states at the Fermi level, averaged over about 0.1 eV, is 0.14 per eV per atom."]}, "run_times": {"this_calculation": ["VASP, vdW-DF3-opt2 single point, 4 runs (6 atoms): from 24 s (48 k-points, spin-polarised, light settings) to 1.8 min (525 k-points) on 16 vCPUs (AMD EPYC), summing to 4.5 min.", "The learned potential PET-OMat, finite-difference Hessian to precondition DFT's relaxation, 2 runs (6 atoms): 8 to 9 s each on 4 vCPUs (AMD EPYC).", "VASP, vdW-DF3-opt2 relaxation, 2 runs (6 atoms): 2.2 min (108 k-points, 5 steps) and 2.7 min (240 k-points, 3 steps) on 16 vCPUs.", "VASP, vdW-DF3-opt2 single point with band energies (6 atoms, 525 k-points, bands at 1,516 k-points): 9.4 min on 16 vCPUs (Intel Xeon).", "Together these used 5.0 vCPU-hours."]}}